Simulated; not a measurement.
{"formula": "SrAu2Sb2", "space_group": "P2_1/m", "property": "Mössbauer parameters", "of": {"nucleus": "197Au"}, "method": {"name": "r²SCAN+rVV10", "program": "dft", "known_error": "Those of linear gold(I) were 11 to 38% too small, and those of square-planar gold(III) up to 1.9 mm/s off, most of all where the measured one is near zero."}, "notes": ["Spin–orbit coupling is left out, which can move the gradients at and beside Au and Sb. In our tests it moved some heavy elements' by next to nothing, and Bi's in Bi₂Se₃ by over half.", "The line was fitted to shifts from −1.47 to +2.45 mm/s, so one outside that range may be further off."], "structure": {"cell": {"a": 4.868, "b": 4.617, "c": 11.288, "beta": 91.14}, "sites": [["Sr", "2e", 0.2184, 0.25, 0.2408], ["Au", "2e", 0.2389, 0.25, 0.6419], ["Au", "2e", 0.8226, 0.25, 0.003], ["Sb", "2e", 0.3219, 0.25, 0.8749], ["Sb", "2e", 0.7444, 0.25, 0.5037]], "relaxed_in": "r²SCAN+rVV10", "starting_structure": "a calculated one, made by putting other elements into a structure from the Materials Project or the Crystallography Open Database and relaxing it with the learned potential PET-OMat"}, "values": {"sites": {"Au1": {"isomer_shift_mm_per_s": null, "quadrupole_splitting_mm_per_s": -1.57, "Vzz_1e21_V_per_m2": -14.5, "asymmetry": 0.31, "Vzz_axis": "towards a neighbouring Sb"}, "Au2": {"isomer_shift_mm_per_s": null, "quadrupole_splitting_mm_per_s": -0.5, "Vzz_1e21_V_per_m2": -4.43, "asymmetry": 0.6, "Vzz_axis": "along b"}}}, "ground_state": {"method": "r²SCAN+rVV10", "program": "dft", "energy_above_hull_meV_per_atom": 43, "magnetic_order": "none"}, "notes_on_the_results": {"notes": ["The parameters are for atoms at rest. Velocities are for the γ ray of 77.3 keV. The splitting has the sign of eQVzz, for the ground level's tabulated quadrupole moment Q of +547 mb (Stone, IAEA, INDC(NDS)-0833, 2021). A site's number counts its element's sites in the structure's order.", "At Au1 the isomer shift comes out as +2.47 mm/s.", "At Au2 the isomer shift comes out as +1.34 mm/s.", "By Löwdin's projections in the DFT code, Au1's d orbitals hold 9.65 electrons, and dxy + dx²−y² − (dxz + dyz)/2 − dz² is +0.02, with z along the axis of Vzz; Au2's d orbitals hold 9.69 electrons, and dxy + dx²−y² − (dxz + dyz)/2 − dz² is +0.01, with z along the axis of Vzz. These counts move charge from anions to cations, so they compare only between sites with like neighbours, and to about 0.03 electron. A positive imbalance makes Vzz more positive, but uneven p orbitals, which aren't counted, often outweigh it.", "The isomer shift is against a source in Pt, from the density at the nucleus by a straight line that is fitted to the measured shifts of 12 sites. It misses those by nearly a fifth of their range, so the shift isn't given as a value."]}, "run_times": {"this_property": ["r²SCAN+rVV10 single point with electric field gradients (10 atoms, 1,560 k-points): 48 s on 16 vCPUs (Intel Xeon).", "r²SCAN+rVV10 single point with electric field gradients on a coarser k-mesh as a check (10 atoms, 720 k-points): 1.8 min on 4 vCPUs (Intel Xeon).", "r²SCAN+rVV10 single point (10 atoms, 360 k-points): 21 s on 16 vCPUs (AMD EPYC).", "Together these used 25 vCPU-minutes."]}}